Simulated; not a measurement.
{"formula": "C24H38Cu4I6N4O4", "space_group": "P-1", "property": "refractive index and optical absorption", "method": {"name": "r²SCAN+rVV10 by independent particles, moved to HSE06's gap, without excitons, local fields, phonons or spin–orbit coupling", "program": "dft", "known_error": "In our tests on 54 crystals with direct gaps over 1.2 eV, it missed the refractive index measured below the gap by 3% on average, while Abbe numbers were about a quarter too high, and absorption near the edge was often only half the measured."}, "notes": ["Local fields would lower the index and the absorption most for light polarised perpendicular to its chains. If p, d or f levels of I form a band edge, spin–orbit coupling mixes them, which can brighten a weak or forbidden transition, though not one that parity forbids, and can shrink the spread between polarisations.", "The onsets share the error of HSE06's gap. In our tests on 80 compounds of Cu or Ag, HSE06 missed the measured gap by 0.35 eV on average, and was usually too narrow.", "Coordinates of k are in the reciprocal axes of the conventional cell.", "The remaining notes are on the crystal's structure and ground state.", "r²SCAN binds monovalent Cu in halides too weakly against divalent Cu and the metal, by 0.3 to 0.5 eV for each Cu atom in our tests against measurement. So it makes the real CuCl, CuBr and CuI unstable, and halides with less Cu too stable.", "r²SCAN+rVV10 puts Cu's and Ag's filled d levels too high, so such a compound's gap is typically 0.6 to 1.1 eV too narrow, and can close."], "caution": "Some of these results are doubtful; see the notes after them.", "values": {"refractive_index_at_long_wavelengths": 1.84, "electronic_permittivity": 3.39, "refractive_index_at_589_nm": 1.9, "refractive_index_at_589_nm_by_polarisation": {"at 38° from a": 1.81, "at 38° from c": 1.91, "at 35° from b": 1.97}, "birefringence_at_long_wavelengths": 0.125, "birefringence_at_589_nm": 0.158, "abbe_number": null, "onset_of_direct_absorption_at_1_per_μm_eV": 2.95, "onset_above_band_gap_eV": 0.25, "onset_of_direct_absorption_at_10_per_μm_eV": 4.54, "direct_absorption_at_589_nm_per_μm": 0, "efficiency_of_an_ideal_solar_cell_0.5_μm_thick_by_direct_absorption_percent": 6.1}, "structure": {"cell": {"a": 8.395, "b": 8.788, "c": 12.828, "alpha": 106.84, "beta": 91.91, "gamma": 96.63}, "sites": [["N", "2i", 0.053, 0.1937, 0.2414], ["N", "2i", 0.4223, 0.8301, 0.242], ["H", "2i", -0.0083, 1.0091, 0.703], ["H", "2i", 0.0183, 0.7787, 0.1313], ["H", "2i", 0.0179, 0.5454, 0.189], ["H", "2i", 0.0365, 0.4249, 0.3476], ["H", "2i", 0.047, 0.1478, 0.1575], ["H", "2i", 0.0946, 0.848, 0.6373], ["H", "2i", 0.1299, 0.6594, 0.7495], ["H", "2i", 0.1305, 0.4797, 0.9903], ["H", "2i", 0.1771, 0.2766, 0.8303], ["H", "2i", 0.2051, 0.4752, 0.2035], ["H", "2i", 0.2234, 0.2265, 0.3719], ["H", "2i", 0.266, 0.8983, 0.8152], ["H", "2i", 0.2628, 0.0796, 0.0665], ["H", "2i", 0.2753, 0.3697, 0.0284], ["H", "2i", 0.2848, 0.0604, 0.7583], ["H", "2i", 0.2921, 0.3063, 0.2668], ["H", "2i", 0.3493, 0.9956, 0.377], ["H", "2i", 0.382, 0.83, 0.9805], ["H", "2i", 0.482, 0.6765, 0.0977], ["Cu", "2i", 0.4066, 0.4687, 0.5729], ["Cu", "2i", 0.4763, 0.2875, 0.6715], ["C", "2i", 0.0007, 0.3568, 0.2629], ["C", "2i", 0.0589, 0.9166, 0.7163], ["C", "2i", 0.0756, 0.4379, 0.1839], ["C", "2i", 0.111, 0.2363, 0.892], ["C", "2i", 0.149, 0.3627, 0.0002], ["C", "2i", 0.2025, 0.9902, 0.7965], ["C", "2i", 0.224, 0.2038, 0.2839], ["C", "2i", 0.2942, 0.055, 0.2291], ["C", "2i", 0.3054, 0.0095, 0.1164], ["C", "2i", 0.3542, 0.9625, 0.2888], ["C", "2i", 0.372, 0.8714, 0.0679], ["C", "2i", 0.4286, 0.7852, 0.1328], ["O", "2i", 0.0468, 0.3247, 0.0782], ["O", "2i", 0.158, 0.0875, 0.898], ["I", "2i", 0.1831, 0.2172, 0.5762], ["I", "2i", 0.3266, 0.6763, 0.4859], ["I", "2i", 0.4335, 0.5751, 0.8034]], "relaxed_in": "r²SCAN+rVV10", "starting_structure": "a measured one from the Crystallography Open Database"}, "ground_state": {"method": "r²SCAN+rVV10", "program": "dft", "energy_above_hull_meV_per_atom": 188, "magnetic_order": "none"}, "notes_on_the_results": {"notes": ["Every transition is moved up by 1.10 eV, which makes the least direct gap 2.70 eV, as in HSE06. That is also its band gap.", "The transition across r²SCAN+rVV10's least direct gap, at the zone-boundary point k = (0, 0, 0.5), is weak: its Kane energy 2|p|²/m is 0.02 eV, as a mean over polarisations. No transition at that point up to 3.0 eV higher has a mean Kane energy of 1 eV.", "Some polarisation reaches 1 per μm at 2.71 eV, and at 3.19 eV all of them do, a spread of 0.48 eV. The first polarisation lies nearly perpendicular to the ac plane and the last at 45° from c, 65° apart. In between, the strongest absorption falls back to 0.21 per μm, at 2.92 eV.", "Up to 10 eV, the mean ε₂, smoothed by 0.1 eV, has 6 peaks, of which the lowest in energy and the most prominent are 0.57 at 3.2 eV, 3.0 at 6.0 eV, 3.4 at 6.8 eV and 3.9 at 8.2 eV.", "The mean index rises by 0.0590 from 656 to 486 nm, for an Abbe number of 15.3, which doesn't count, since the crystal absorbs at or near those wavelengths.", "Sunlight (AM1.5G) offers 4.0 mA/cm² above the band gap of 2.70 eV, of which a film 500 nm thick on a mirror, with no reflection at its front, absorbs 2.8. With only the radiative loss of a perfect absorber with that gap, a film's efficiency would be 6.1%.", "Spin–orbit coupling, which is left out, narrows the least direct gap by 0.10 eV, and may move the onsets by as much."]}, "run_times": {"this_property": ["HSE06 single point with band energies (80 atoms, 8 k-points, bands at 5 k-points): 43 s on 32 vCPUs (AMD EPYC).", "r²SCAN+rVV10 single point with independent-particle optics (80 atoms, 24 k-points, 12-point k-mesh for the optics, 385 bands, k·p interpolation between the k-points): 94 s on 16 vCPUs (AMD EPYC).", "r²SCAN+rVV10 single point with independent-particle optics (80 atoms, 24 k-points, 1 k-point for the optics, 106 empty bands): 47 s on 16 vCPUs (AMD EPYC).", "Together these used 61 vCPU-minutes."]}}